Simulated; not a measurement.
{"material": "Au(111) on WSi₂(110) (molybdenum disilicide structure)", "family": "metal films on silicides and a germanide", "design": {"metal": "Au(111)", "substrate": "WSi2(110)"}, "interface": "Au(111) on WSi₂(110) (molybdenum disilicide structure)", "metal_structure": "fcc", "model": "A clean film on a clean face, at 0 K. It is strained to a common cell with at least six of its atoms to a layer, and never to a smaller one or a multiple of that, even where the two lattices match, so it usually meets the face at many different sites. The work of adhesion is the work to part them, or twice the metal's surface energy if that is less. The contact angle follows from it by the Young–Dupré equation.", "method": "r²SCAN+rVV10 with PAW at 450 eV, in the DFT code. The learned potential PET-MAD searched for the face's reconstruction and the film's placing, and DFT relaxed the lowest that it found, with the ceramic's lower half held and the film's outer layers rigid. There is no dipole correction. Each material's crystal and surface energy, and an insulator's band edges, were calculated once beforehand, and aren't among this design's timed runs.", "check_against_measurements": {"summary": "No measurement of wetting was found for these crystals, so the values are unchecked. On insulating oxides and halides, the same method's changes were 0.73 J/m² off, against 0.84 for predicting none.", "properties": {}}, "work_of_adhesion_J_per_m2": 2.45, "work_to_part_J_per_m2": 2.58, "work_to_part_before_sides_relax_J_per_m2": 2.76, "work_to_part_by_PET_MAD_J_per_m2": 2.06, "given_back_as_sides_relax_J_per_m2": {"film": 0.11, "ceramic": 0.08}, "contact_angle_degrees": 0, "metal_surface_energy_J_per_m2": 1.22, "ceramic_surface_energy_mean_of_both_faces_J_per_m2": 2.69, "first_layer_above_highest_ceramic_atom_angstrom": 2.27, "first_layer_to_nearest_ceramic_atom": {"Au–W": {"least_angstrom": 2.72, "mean_angstrom": 2.91, "film_atoms": 7, "film_atoms_near_the_least": 7, "near_means_within_angstrom": 0.35}, "Au–Si": {"least_angstrom": 2.51, "mean_angstrom": 2.71, "film_atoms": 7, "film_atoms_near_the_least": 6, "near_means_within_angstrom": 0.35}}, "in_the_top_angstrom_of_a_cell_of_the_bare_face": "2 Si and 1 W", "area_angstrom2": 53.0, "film_principal_strains": [0.0236, 0.0162], "angle_as_laid_between_film_shortest_in_plane_bond_and_face_shortest_repeat_degrees": 10.8, "k_mesh": [4, 4, 1], "crystals": ["WSi₂ is indexed in I4/mmm, with a = 3.205 Å, c = 7.796 Å, as DFT relaxed it. It started from the Crystallography Open Database's entry 1532195, which PET-MAD relaxed first."], "structure_relaxed_by_PET_MAD": {"cell_angstrom": [[6.739, 3.919, 0.0], [-0.049, 7.838, 0.0], [0.0, 0.0, 27.405]], "elements": ["W", "W", "W", "Si", "Si", "Si", "Si", "Si", "Si", "W", "W", "W", "Si", "Si", "Si", "Si", "Si", "Si", "W", "W", "W", "Si", "Si", "Si", "Si", "Si", "Si", "W", "W", "W", "Si", "Si", "Si", "Si", "Si", "Si", "Au", "Au", "Au", "Au", "Au", "Au", "Au", "Au", "Au", "Au", "Au", "Au", "Au", "Au", "Au", "Au", "Au", "Au", "Au", "Au", "Au", "Au", "Au", "Au", "Au", "Au", "Au", "Au"], "positions_angstrom": [[3.321, 9.796, 5.678], [5.6, 5.877, 5.678], [1.091, 5.877, 5.678], [5.602, 11.122, 5.501], [1.142, 3.285, 5.501], [3.372, 7.204, 5.501], [1.039, 8.469, 5.5], [3.318, 4.55, 5.5], [5.548, 8.469, 5.5], [0.0, 0.0, 7.82], [2.23, 3.919, 7.82], [4.46, 7.838, 7.82], [2.256, 1.312, 7.82], [4.486, 5.231, 7.82], [-0.023, 5.231, 7.82], [4.483, 2.607, 7.82], [6.713, 6.526, 7.82], [2.204, 6.526, 7.82], [3.366, 1.961, 10.055], [5.6, 5.881, 10.059], [1.094, 5.874, 10.051], [5.625, 3.271, 10.073], [1.112, 3.262, 10.084], [3.348, 7.194, 10.066], [1.118, 0.65, 10.088], [3.352, 4.565, 10.084], [5.573, 8.485, 10.063], [-0.042, 7.818, 12.273], [2.23, 3.93, 12.277], [4.46, 7.847, 12.262], [2.191, 9.167, 12.4], [4.476, 5.248, 12.36], [-0.038, 5.193, 12.29], [4.429, 10.477, 12.317], [6.714, 6.531, 12.404], [2.245, 6.539, 12.302], [5.406, 14.627, 14.737], [3.802, 12.236, 14.765], [8.32, 14.495, 14.821], [6.676, 12.093, 14.976], [5.07, 17.472, 14.663], [9.535, 19.749, 14.732], [7.936, 17.375, 14.52], [7.252, 15.434, 17.183], [5.304, 13.176, 17.211], [3.454, 10.914, 17.195], [8.299, 12.654, 17.206], [6.329, 18.157, 17.163], [4.39, 15.972, 17.142], [9.186, 17.666, 17.086], [8.892, 15.974, 19.538], [6.974, 13.735, 19.538], [5.055, 11.496, 19.538], [3.136, 9.256, 19.538], [7.908, 18.773, 19.538], [5.99, 16.534, 19.538], [4.071, 14.295, 19.538], [5.678, 14.855, 21.905], [3.76, 12.615, 21.905], [8.58, 14.295, 21.905], [6.662, 12.056, 21.905], [4.695, 17.654, 21.905], [9.515, 19.333, 21.905], [7.597, 17.094, 21.905]]}, "structure_relaxed_by_DFT": {"cell_angstrom": [[6.739, 3.919, 0.0], [-0.049, 7.838, 0.0], [0.0, 0.0, 27.405]], "elements": ["W", "W", "W", "Si", "Si", "Si", "Si", "Si", "Si", "W", "W", "W", "Si", "Si", "Si", "Si", "Si", "Si", "W", "W", "W", "Si", "Si", "Si", "Si", "Si", "Si", "W", "W", "W", "Si", "Si", "Si", "Si", "Si", "Si", "Au", "Au", "Au", "Au", "Au", "Au", "Au", "Au", "Au", "Au", "Au", "Au", "Au", "Au", "Au", "Au", "Au", "Au", "Au", "Au", "Au", "Au", "Au", "Au", "Au", "Au", "Au", "Au"], "positions_angstrom": [[3.321, 9.796, 5.678], [5.6, 5.877, 5.678], [1.091, 5.877, 5.678], [5.602, 11.122, 5.501], [1.142, 3.285, 5.501], [3.372, 7.204, 5.501], [1.039, 8.469, 5.5], [3.318, 4.55, 5.5], [5.548, 8.469, 5.5], [0.0, 0.0, 7.82], [2.23, 3.919, 7.82], [4.46, 7.838, 7.82], [2.256, 1.312, 7.82], [4.486, 5.231, 7.82], [-0.023, 5.231, 7.82], [4.483, 2.607, 7.82], [6.713, 6.526, 7.82], [2.204, 6.526, 7.82], [3.366, 1.962, 10.07], [5.601, 5.883, 10.078], [1.095, 5.874, 10.063], [5.623, 3.271, 10.082], [1.113, 3.262, 10.094], [3.345, 7.198, 10.078], [1.119, 0.655, 10.1], [3.357, 4.567, 10.092], [5.572, 8.489, 10.07], [-0.04, 7.813, 12.273], [2.233, 3.939, 12.28], [4.462, 7.845, 12.268], [2.188, 9.167, 12.437], [4.48, 5.248, 12.395], [-0.037, 5.189, 12.3], [4.43, 10.48, 12.325], [6.715, 6.528, 12.444], [2.245, 6.538, 12.322], [5.496, 14.686, 14.722], [3.79, 12.363, 14.737], [8.367, 14.46, 14.766], [6.65, 12.065, 14.972], [4.969, 17.535, 14.64], [9.525, 19.701, 14.692], [7.866, 17.363, 14.484], [7.235, 15.425, 17.068], [5.279, 13.18, 17.137], [3.452, 10.909, 17.092], [8.294, 12.66, 17.123], [6.297, 18.132, 17.094], [4.365, 15.954, 17.064], [9.155, 17.667, 16.992], [8.891, 15.962, 19.388], [6.973, 13.723, 19.388], [5.054, 11.484, 19.388], [3.136, 9.244, 19.388], [7.908, 18.761, 19.388], [5.989, 16.522, 19.388], [4.071, 14.283, 19.388], [5.678, 14.843, 21.756], [3.759, 12.603, 21.756], [8.58, 14.283, 21.756], [6.661, 12.044, 21.756], [4.694, 17.642, 21.756], [9.514, 19.321, 21.756], [7.596, 17.082, 21.756]]}, "work_of_adhesion_is_capped": "The calculated work to part is larger than the metal's own work of cohesion, so the work of adhesion is the latter. The work to part is the interface's, and a margin of under about 0.1 J/m² doesn't settle which would break first.", "run_times": ["search of a film's placings with PET-MAD (64 atoms): 49 s on 16 vCPUs (AMD EPYC).", "r²SCAN+rVV10 relaxation of a slab, 5 runs (28 to 64 atoms): 52 to 170 s each on 16 vCPUs (AMD EPYC, Intel Xeon)."]}